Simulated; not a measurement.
{"title": "On chlorinated monoclinic HfO₂(-111), with 9.2 Cl per nm², one Hf atom takes 1 dmae in exchange for the surface's halide", "sort": "ligand exchange", "process": "A model of a step in thermal atomic layer etching. Materials and reagents are varied systematically, so this pair needn't be a known or workable etch.", "surface": "chlorinated monoclinic HfO₂(-111), with 9.2 Cl per nm². The reacting atom is one of the top Hf atoms, chosen for its bonds to Cl. As prepared it has 4 O and 3 Cl as neighbours, of which no Cl is terminal. But the starting surface here is a rebuilt form that a search found, 0.76 eV below the prepared one in r²SCAN+rVV10, in which the Hf atom has already come out onto the surface, 3.2 Å from its site, and has 5 Cl and 1 O as neighbours. Some O and Cl have also changed sites.", "notation": "Each energy is that of its equation's right side less the left, so it's negative where energy is released. What isn't in square brackets is a gas. dmae is 2-dimethylaminoethoxide.", "series": [{"series": "On chlorides, heavier halides and chlorinated surfaces, a metal atom takes 1 dmae in exchange for the surface's halide", "what_changes": "the surface", "here": "chlorinated monoclinic HfO₂(-111), with 9.2 Cl per nm²"}, {"series": "On chlorinated monoclinic HfO₂(-111), with 9.2 Cl per nm², one Hf atom takes 1 of an anionic ligand in exchange for the surface's halide", "what_changes": "the ligand", "here": "dmae"}, {"series": "On chlorinated monoclinic HfO₂(-111), with 9.2 Cl per nm², one Hf atom takes one dmae after another", "what_changes": "their number", "here": 1}], "method": {"slab": "The slab was cut from the bulk crystal, with 3 trilayers, of which the lowest is held. Some of the top layer's O were each exchanged for two Cl, at places that were sought with the learned potential PET-MAD and ranked in r²SCAN+rVV10. Its back has the same ending, which is held too. For this record DFT relaxed all but the 42 held atoms of the slab's 120 (Hf₃₆O₆₀Cl₂₄), in a periodic cell of 11.87 by 12.09 Å at 114° (1.31 nm²) that is 30 Å high.", "dft": "Plane-wave PAW DFT in our DFT code, with a cutoff of 570 eV (around which the plane waves fade out), the Γ point alone, Gaussian smearing of 0.02 eV and a dipole correction. Each gas is one molecule in a box, at the same cutoff. Structures were converged on r²SCAN+rVV10's own forces, to 0.03 eV/Å unless a doubt says otherwise, by our optimiser, in which a learned potential only chooses the next point. Each energy is then a single point with a search for lower electronic states, magnetic ones included. The values in HSE06-D3(BJ), rev-vdW-DF2, RPBE and ωB97M-V are such single points on r²SCAN+rVV10's structures, and not those methods' own minima or saddles. RPBE has no dispersion term, so can put a state that dispersion binds, as it does a large adsorbed molecule, far too high.", "search": "Each changed surface was searched with the potential PET-MAD-S 1.6, learned from r²SCAN without spin, with D3(BJ) added, in 288 to 528 relaxations from random starts, short hot dynamics, ligands placed anew and hops of anions. Only forms in which every ligand is whole and bonded to the reacting atom, and no other metal atom has moved by over 1.6 Å, were counted. Those counts include a deeper search, from new starts and with more moves of anions, for the starting surface, the surface with 1 dmae on its Hf atom and 1 Cl fewer and the surface without its Hf atom and 4 Cl. The prepared surface stays the start unless DFT puts another form over 0.1 eV lower. The vacancy was also searched without the limit on moves, which gained 0.1 eV at most. More starts were then made from these states' forms and their relatives' (with other ligands, or more or fewer, on this slab or a like one), and most were first relaxed and ranked with a second learned potential. Such a start led DFT to the given form of [the starting surface] and [the surface with 1 dmae on its Hf atom and 1 Cl fewer]. This record's counts and times leave out that ranking, and the starts that weren't kept. Molecules' shapes and spins were searched with the learned potential OrbMol-v2. DFT relaxed the lowest one or few of each, and its own lowest is given. A lower form may exist."}, "known_errors": ["This sort missed our check against the temperatures at which chlorosilanes and TiCl₄ begin to etch fluoride powders, which tests only an order. Over 17 cases, the energy of an atom's whole removal from one flat face in r²SCAN+rVV10 put 28 of 38 like pairs (74%) in the measured order, where the mark was 75% and chance gives 50%. Those cases rest on seven slabs, and no other ligand or sort of surface was tested.", "A search with twice the effort and another seed led DFT to a form of one of the changed surfaces over 0.1 eV lower in 11 of 46 repeated cases (by up to 1.33 eV). Those repeats were made without any deeper search. On halides, slabs with 1.5 to 2.1 times the atoms changed 12 cases' energies by 0.076 eV on average (2.1% of their mean size), and by at most 0.22. VASP, on the same structures and where it found the same total moments, changed 26 cases' energies by 0.035 eV on average (1.3% of their mean size), and by at most 0.18. A finer k-mesh changed 24 cases' energies by 0.007 eV on average (0.2% of their mean size), and by at most 0.08.", "With two or more ligands on the atom, one search alone can miss a far lower form. ", "Molecules and crystals passed our check of the changes between like cases, against measured or tabulated enthalpies, which include the vibrations that these energies lack. r²SCAN+rVV10's mean errors, with their shares of the enthalpies' mean size, were 0.17 eV (5%) for 19 sublimations of halides, 0.10 eV (9%) for 13 gaseous dimers and adducts, 0.31 eV (33%) for 9 gas reactions that each exchange two to four F for Cl (half of it from InF₃ alone) and 0.33 eV (35%) for 4 reactions that form gaseous acetylacetonates. In the first two groups its values mostly lie above the enthalpies. On r²SCAN+rVV10's structures the four shares were 4, 8, 50 and 52% in HSE06-D3(BJ); 11, 10, 39 and 46% in rev-vdW-DF2; 43, 42, 41 and 53% in RPBE; 4, 5, 35 and 24% in ωB97M-V.", "Energies are electronic ones, extrapolated to no smearing, with no zero-point, thermal or entropy terms and no spin–orbit coupling. They hold for this slab and coverage, and the slab's size wasn't varied for this case.", "These are differences between minima. No barrier was calculated, nor any decomposition of the ligands, and each gas is the one written molecule, though some would condense or form larger ones."], "doubts": ["Its Cl are crowded, as close as about 3 Å, so taking one off also releases strain."], "values": [{"quantity": "energy to take up the last ligand from its acid", "definition": "[the starting surface] + Hdmae → [the surface with 1 dmae on its Hf atom and 1 Cl fewer] + HCl", "eV": {"r²SCAN+rVV10": -0.87, "HSE06-D3(BJ)": -0.76, "rev-vdW-DF2": -0.75, "ωB97M-V": -1.03}}, {"quantity": "energy for the atom to leave with its ligands", "definition": "[the surface with 1 dmae on its Hf atom and 1 Cl fewer] → [the surface without its Hf atom and 4 Cl] + HfCl₃(dmae)", "eV": {"r²SCAN+rVV10": 2.58, "HSE06-D3(BJ)": 2.82, "rev-vdW-DF2": 2.12, "RPBE": -0.22, "ωB97M-V": 2.91}, "agreement": "The 4 methods with dispersion agree on the sign, and span 0.79 eV, or 31% of r²SCAN+rVV10's value. RPBE, without dispersion, has the opposite sign to r²SCAN+rVV10."}, {"quantity": "energy for the atom to leave as its plain halide", "definition": "[the starting surface] → [the surface without its Hf atom and 4 Cl] + HfCl₄", "eV": {"r²SCAN+rVV10": 2.27, "HSE06-D3(BJ)": 2.53, "rev-vdW-DF2": 1.85, "RPBE": 0.02, "ωB97M-V": 2.51}, "agreement": "The 4 methods with dispersion agree on the sign, and span 0.68 eV, or 30% of r²SCAN+rVV10's value."}, {"quantity": "energy of the whole removal from this site", "definition": "[the starting surface] + Hdmae → [the surface without its Hf atom and 4 Cl] + HfCl₃(dmae) + HCl", "eV": {"r²SCAN+rVV10": 1.71, "HSE06-D3(BJ)": 2.06, "rev-vdW-DF2": 1.37, "RPBE": -0.01, "ωB97M-V": 1.88}, "agreement": "The 4 methods with dispersion agree on the sign, and span 0.69 eV, or 40% of r²SCAN+rVV10's value."}], "notes": ["Around the vacancy, 1 of the surface's own O has changed site. That state's energy includes this, on which the methods can differ much."], "states": {"about": "All of these are r²SCAN+rVV10's, unless a key names another method. An atom's number is its place in the cell, and a bonded neighbour is any atom within about 1.3 times the sum of the covalent radii. A slab's gap and edges are those of the whole thin slab at its k-points, surface states and underside included, so they aren't the material's own. Where a molecule has no bound empty level, its LUMO is a state of its box. The dipole is the whole cell's, and is positive where its positive end is on top. Numbers differ from state to state. Positions are those of the reacting atom, its ligands and their bonded neighbours, or of the atoms around a vacancy, with the vacuum along +z.", "each": [{"state": "the starting surface", "formula": "Hf₃₆O₆₀Cl₂₄", "other_starts_relaxed_by_dft_lie_higher_by_eV": [0.72, 0.72, 0.75, 0.76], "bonded_neighbours_Å": {"Hf107": "O104 2.06, Cl109 2.29, Cl110 2.34, Cl120 2.50, Cl114 2.52, Cl116 2.86"}, "bonds_that_tie_it_to_the_surface_Å": {"Hf107": [2.06, 2.5, 2.52, 2.86]}, "bader_charges_e": {"Hf107": 2.5}, "gap_eV": {"r²SCAN+rVV10": 3.55, "HSE06-D3(BJ)": 4.51}, "band_edges_from_the_vacuum_eV": {"r²SCAN+rVV10": {"highest_filled": -7.9, "lowest_empty": -4.36}, "HSE06-D3(BJ)": {"highest_filled": -8.5, "lowest_empty": -4.0}}, "dipole_e_Å": -0.1, "positions_Å": "O104 6.71 9.08 15.71; Hf107 6.29 8.54 17.65; Cl109 7.94 8.76 19.23; Cl110 4.61 7.65 19.00; Cl114 7.03 6.25 16.92; Cl116 3.93 8.69 16.04; Cl120 5.54 10.93 17.63"}, {"state": "the surface with 1 dmae on its Hf atom and 1 Cl fewer", "formula": "Hf₃₆C₄H₁₀NO₆₁Cl₂₃", "other_starts_relaxed_by_dft_lie_higher_by_eV": [0.49, 0.61, 0.67, 0.95, 1.12, 1.34, 1.4], "bonded_neighbours_Å": {"Hf107": "O104 2.06, O120 2.13, Cl118 2.34, Cl115 2.37, Cl113 2.77, Cl119 3.07, N123 2.44"}, "bonds_that_tie_it_to_the_surface_Å": {"Hf107": [2.06, 2.77, 3.07]}, "ligands'_bonds_to_metal_atoms_Å": ["dmae: O120–Hf101 2.20, O120–Hf107 2.13, N123–Hf107 2.44"], "rise_from_its_starting_place_Å": 0.12, "bader_charges_e": {"Hf107": 2.55, "O120": -1.24, "N123": -1.09, "sum over the ligands": -0.57}, "gap_eV": {"r²SCAN+rVV10": 3.63, "HSE06-D3(BJ)": 4.59}, "band_edges_from_the_vacuum_eV": {"r²SCAN+rVV10": {"highest_filled": -6.67, "lowest_empty": -3.04}, "HSE06-D3(BJ)": {"highest_filled": -7.26, "lowest_empty": -2.67}}, "dipole_e_Å": 0.84, "positions_Å": "Hf101 5.32 10.70 15.01; O104 6.75 9.11 15.75; Hf107 6.43 8.83 17.77; Cl113 6.98 6.28 16.82; Cl115 4.78 7.57 18.90; Cl118 8.39 8.33 18.96; Cl119 3.89 8.71 16.05; O120 5.58 10.69 17.19; C121 4.81 11.52 18.07; C122 4.85 10.92 19.46; N123 6.18 10.31 19.69; C124 7.22 11.36 19.68; C125 6.18 9.67 21.02; H126 5.22 12.53 18.04; H127 3.78 11.57 17.73; H128 4.65 11.69 20.21; H129 4.11 10.13 19.56; H130 7.28 11.83 18.71; H131 8.18 10.90 19.91; H132 6.98 12.12 20.44; H133 7.14 9.19 21.18; H134 5.39 8.93 21.08; H135 6.03 10.44 21.79"}, {"state": "Hdmae", "formula": "C₄H₁₁NO", "bonded_neighbours_Å": {"H1": "O2 0.97"}, "bader_charges_e": {"H1": 0.57, "O2": -1.14, "N5": -1.05}}, {"state": "HCl", "formula": "HCl", "bonded_neighbours_Å": {"H1": "Cl2 1.28"}, "bader_charges_e": {"H1": 0.29, "Cl2": -0.29}}, {"state": "the surface without its Hf atom and 4 Cl", "formula": "Hf₃₅O₆₀Cl₂₀", "other_starts_relaxed_by_dft_lie_higher_by_eV": [0.0, 0.34, 0.34, 0.5], "bonded_neighbours_Å": {"Cl115": "Hf94 2.48, Hf101 2.60", "O104": "Hf88 1.93, Hf101 1.98", "Hf101": "O104 1.98, O98 1.98, O77 2.00, O93 2.15, O87 2.29, Cl115 2.60", "Hf94": "O99 2.06, O85 2.11, O82 2.12, O93 2.16, O73 2.22, Cl115 2.48, Cl111 2.68", "Cl108": "Hf59 2.53, Hf89 2.55", "Cl109": "Hf95 2.54, Hf100 2.62", "Hf89": "O105 2.04, O80 2.05, O85 2.20, O83 2.25, O71 2.34, Cl114 2.38, Cl108 2.55", "Hf88": "O104 1.93, O84 2.08, O92 2.14, O79 2.20, O72 2.24, O87 2.26, Cl113 2.69"}, "gap_eV": {"r²SCAN+rVV10": 3.48, "HSE06-D3(BJ)": 4.45}, "dipole_e_Å": 0.34, "positions_Å": "Hf88 2.24 9.04 14.48; Hf89 7.80 5.41 14.71; Hf94 8.46 9.37 14.71; Hf101 5.12 10.62 14.81; O104 3.85 9.27 15.52; Cl108 5.81 6.82 13.96; Cl109 3.71 5.14 16.27; Cl115 6.57 9.03 16.29"}, {"state": "HfCl₃(dmae)", "formula": "HfC₄H₁₀NOCl₃", "bonded_neighbours_Å": {"Hf1": "O5 1.93, Cl2 2.34, Cl3 2.34, Cl4 2.36, N8 2.47"}, "bader_charges_e": {"Hf1": 2.48, "Cl2": -0.65, "Cl3": -0.65, "Cl4": -0.66, "O5": -1.18, "N8": -1.09}, "homo_lumo_gap_eV": {"r²SCAN+rVV10": 5.46, "HSE06-D3(BJ)": 6.51}, "positions_Å": "Hf1 7.84 7.77 8.88; Cl2 9.57 6.55 9.88; Cl3 6.58 6.10 7.82; Cl4 6.20 8.59 10.37; O5 8.42 8.68 7.28; C6 9.39 9.69 7.14; C7 10.09 9.87 8.48; N8 9.06 9.82 9.55; C9 9.70 9.81 10.87; C10 8.19 11.00 9.46; H11 10.12 9.40 6.38; H12 8.91 10.62 6.80; H13 10.65 10.81 8.52; H14 10.78 9.04 8.65; H15 10.23 10.76 11.05; H16 10.41 8.99 10.93; H17 8.94 9.68 11.64; H18 7.51 11.01 10.31; H19 8.79 11.92 9.47; H20 7.59 10.97 8.55"}, {"state": "HfCl₄", "formula": "HfCl₄", "bonded_neighbours_Å": {"Hf1": "Cl5 2.30, Cl4 2.30, Cl2 2.30, Cl3 2.30"}, "bader_charges_e": {"Hf1": 2.39, "Cl5": -0.6}}]}, "run_times": ["r²SCAN+rVV10 relaxation in our DFT code, with the learned potential PET-MAD choosing the steps, 25 runs (115 to 135 atoms): 49 to 202 s each on 16 vCPUs (AMD EPYC, AMD EPYC 9755, Intel Xeon).", "r²SCAN+rVV10 single point in our DFT code, with a search for lower electronic states, 25 runs (115 to 135 atoms): 109 to 777 s each on 16 vCPUs (AMD EPYC, AMD EPYC 9755, Intel Xeon).", "search for low forms with the learned potential PET-MAD and D3(BJ), 4 runs (115 to 135 atoms): 1,508 to 2,936 s each on 16 vCPUs (AMD EPYC, Intel Xeon).", "search for low forms with the learned potential PET-MAD and D3(BJ), 3 runs (115 to 120 atoms): 1,703 to 2,134 s each on 32 vCPUs (AMD EPYC, Intel Xeon).", "rev-vdW-DF2 single point in our DFT code, with a search for lower electronic states, 4 runs (115 to 135 atoms): 59 to 190 s each on 16 vCPUs (AMD EPYC, AMD EPYC 9755).", "RPBE single point in our DFT code, with a search for lower electronic states, 4 runs (115 to 135 atoms): 42 to 152 s each on 16 vCPUs (AMD EPYC, AMD EPYC 9755).", "HSE06-D3(BJ) single point in our DFT code, with a search for lower electronic states, 2 runs (120 to 135 atoms): 22 to 31 s each on one H100.", "ωB97M-V single point in our DFT code, with a search for lower electronic states, 2 runs (120 to 135 atoms): 77 to 90 s each on one H100.", "search for a molecule's low forms with the learned potential OrbMol-v2, 4 runs (2 to 20 atoms): 9 to 43 s each on 8 vCPUs (AMD EPYC, Intel Xeon).", "r²SCAN+rVV10 relaxation of a molecule in our DFT code, with the learned potential OrbMol-v2 choosing the steps, 4 runs (2 to 20 atoms): 13 to 65 s each on 16 vCPUs (AMD EPYC, Intel Xeon).", "r²SCAN+rVV10 single point of a molecule in our DFT code, with a search for lower electronic states, 3 runs (2 to 17 atoms): 37 to 51 s each on 8 vCPUs (AMD EPYC).", "rev-vdW-DF2 single point of a molecule in our DFT code, with a search for lower electronic states, 3 runs (2 to 17 atoms): 21 to 31 s each on 8 vCPUs (AMD EPYC).", "RPBE single point of a molecule in our DFT code, with a search for lower electronic states, 3 runs (2 to 17 atoms): 9 to 18 s each on 8 vCPUs (AMD EPYC).", "HSE06-D3(BJ) single point of a molecule in our DFT code, with a search for lower electronic states (17 atoms): 17 s on one H200.", "ωB97M-V single point of a molecule in our DFT code, with a search for lower electronic states, 2 runs (5 to 17 atoms): 16 to 19 s each on one H200.", "HSE06-D3(BJ) single point of a molecule in our DFT code, with a search for lower electronic states (2 atoms): 17 s on 8 vCPUs (AMD EPYC).", "ωB97M-V single point of a molecule in our DFT code, with a search for lower electronic states (2 atoms): 60 s on 8 vCPUs (AMD EPYC).", "HSE06-D3(BJ) single point in our DFT code, with a search for lower electronic states (115 atoms): 23 s on one H200.", "ωB97M-V single point in our DFT code, with a search for lower electronic states (115 atoms): 60 s on one H200.", "r²SCAN+rVV10 single point of a molecule in our DFT code, with a search for lower electronic states (20 atoms): 53 s on 16 vCPUs (AMD EPYC).", "rev-vdW-DF2 single point of a molecule in our DFT code, with a search for lower electronic states (20 atoms): 56 s on 16 vCPUs (Intel Xeon 6975P-C).", "RPBE single point of a molecule in our DFT code, with a search for lower electronic states (20 atoms): 28 s on 16 vCPUs (Intel Xeon).", "HSE06-D3(BJ) single point of a molecule in our DFT code, with a search for lower electronic states, 2 runs (5 to 20 atoms): 12 to 15 s each on one H100.", "ωB97M-V single point of a molecule in our DFT code, with a search for lower electronic states (20 atoms): 33 s on one H100.", "HSE06-D3(BJ) single point in our DFT code, with a search for lower electronic states (115 atoms): 547 s on 16 vCPUs (AMD EPYC).", "ωB97M-V single point in our DFT code, with a search for lower electronic states (115 atoms): 2,744 s on 16 vCPUs (AMD EPYC)."]}